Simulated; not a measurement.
{"formula": "Cs2RuI2F4", "space_group": "C2/m", "property": "refractive index and optical absorption", "method": {"name": "r²SCAN+rVV10 by independent particles, moved to HSE06's gap, without excitons, local fields, phonons or spin–orbit coupling", "program": "dft", "known_error": "We have no test on magnets, and in our tests on 54 other crystals with direct gaps over 1.2 eV, it missed the refractive index measured below the gap by 3% on average."}, "notes": ["Spin–orbit coupling, which is left out, may change the gap and this spectrum.", "The onsets share the error of HSE06's gap. In our one test on a magnet of a 4d or 5d metal HSE06's gap was about 2 eV wider than the measured one, and in 44 magnetic insulators of 3d metals it missed by 0.7 eV on average.", "Coordinates of k are in the reciprocal axes of the conventional cell.", "The remaining notes are on the crystal's structure and ground state.", "Without a U, the gap in r²SCAN+rVV10 of a compound with moments on an open d shell can be several times too narrow.", "The magnetic orders were compared without spin–orbit coupling, which is strong on Ru, and can change which is lowest.", "r²SCAN+rVV10 can choose the wrong magnetic order, or give one to a crystal that really has none."], "caution": "Some of these results are doubtful; see the notes after them.", "values": {"refractive_index_at_long_wavelengths": 1.95, "electronic_permittivity": 3.81, "refractive_index_at_589_nm": 1.98, "refractive_index_at_589_nm_by_polarisation": {"along c": 1.67, "along b": 1.69, "perpendicular to the bc plane": 2.47}, "birefringence_at_long_wavelengths": 0.577, "birefringence_at_589_nm": 0.806, "abbe_number": null, "onset_of_direct_absorption_at_1_per_μm_eV": 1.79, "onset_above_band_gap_eV": 0.17, "onset_of_direct_absorption_at_10_per_μm_eV": 2.7, "direct_absorption_at_589_nm_per_μm": 0.015, "efficiency_of_an_ideal_solar_cell_0.5_μm_thick_by_direct_absorption_percent": 15.0}, "structure": {"cell": {"a": 11.62, "b": 7.25, "c": 7.734, "beta": 130.35}, "sites": [["Cs", "4i", 0.2602, 0, 0.8301], ["Ru", "2a", 0, 0, 0], ["I", "4i", 0.2965, 0, 0.3712], ["F", "8j", 0.0395, 0.1845, 0.8639]], "relaxed_in": "r²SCAN+rVV10", "starting_structure": "a calculated one from the Alexandria database"}, "ground_state": {"method": "r²SCAN+rVV10", "program": "dft", "energy_above_hull_meV_per_atom": 56, "magnetic_order": "ferromagnetic", "kind_of_order_is_decided_in_this_method": false}, "notes_on_the_results": {"notes": ["Every transition is moved up by 1.25 eV, which makes the least direct gap 1.73 eV, as in HSE06. The band gap in HSE06 is 1.63 eV, and without phonons nothing is absorbed between the two.", "The transition across r²SCAN+rVV10's least direct gap, at the zone-boundary point k = (1, 0, 0), is forbidden or nearly so: its Kane energy 2|p|²/m is under 0.01 eV. The first transition at that point whose mean Kane energy is 1 eV or more lies 1.62 eV higher.", "Some polarisation reaches 1 per μm at 1.74 eV, but from 2.08 to 2.53 eV none does, and only at 2.92 eV do they all. The first polarisation lies along b and the last along b, 0° apart. In between, the strongest absorption falls back to 0.01 per μm, at 2.12 eV.", "Up to 9 eV, the mean ε₂, smoothed by 0.1 eV, has 6 peaks, of which the lowest in energy and the most prominent are 0.65 at 2.0 eV, 5.0 at 3.5 eV, 3.8 at 4.2 eV and 1.7 at 6.2 eV.", "Light of 589 nm lies above the direct gap, so the index there is the real part of a complex one, which we haven't tested and which can change fast with the wavelength. The mean index rises by 0.1620 from 656 to 486 nm, for an Abbe number of 6.1, which doesn't count, since the crystal absorbs at or near those wavelengths.", "Sunlight (AM1.5G) offers 24.7 mA/cm² above the band gap of 1.63 eV, of which a film 500 nm thick on a mirror, with no reflection at its front, absorbs 12.5 by direct transitions. With only the radiative loss of a perfect absorber with that gap, a film's efficiency would be 15.0%. That is as uncertain as the absorption near the edge.", "The shift exceeds the gap that it corrects, so the strength of the absorption near the edge is uncertain. Where that absorption is strong, the index is uncertain too, even at long wavelengths. In a magnet one shift for all transitions is crude, and those within an ion's own shell, which colour many such crystals, are missing. If p, d or f levels of I form a band edge, spin–orbit coupling mixes them, which can brighten a weak or forbidden transition, though not one that parity forbids, and can shrink the spread between polarisations.", "A weaker band lies below the main absorption, and the onset at 1 per μm may be either's.", "The remaining notes are on the crystal's structure and ground state.", "The crystal's relaxation began in space group I4/mmm with 9 atoms in the primitive cell, and didn't keep that symmetry.", "The magnetic order is undecided, since an order that lay near or below parallel spins in rougher runs has no final run on this structure."]}, "run_times": {"this_property": ["HSE06 single point with band energies (9 atoms, 3×3×3 k-mesh, bands at 7 k-points, spin-polarised): 15 s on 16 vCPUs (AMD EPYC).", "r²SCAN+rVV10 single point with independent-particle optics (9 atoms, 160 k-points, 80-point k-mesh for the optics, 99 bands, k·p interpolation between the k-points, spin-polarised): 34 s on 16 vCPUs (AMD EPYC).", "r²SCAN+rVV10 single point with independent-particle optics (9 atoms, 160 k-points, 1 k-point for the optics, 18 empty bands, spin-polarised): 20 s on 16 vCPUs (AMD EPYC).", "Together these used 18 vCPU-minutes."]}}